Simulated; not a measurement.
{"material": "amorphous Si₅₉Ca₁₈P₁₇Al₆ oxide", "nominal_atomic_percent": {"Al": 2.09, "Ca": 6.26, "O": 65.22, "P": 5.91, "Si": 20.52}, "how_its_cells_were_made": "The learned potential PET-MAD-S 1.6 cooled 6 melts of about 101 atoms (starting temperature 3700 to 4400 K) at 82 to 97 K/ps, with its pressure corrected to DFT's, to 45% of their starting temperature, and then to 300 K in a few ps. VASP, in r²SCAN+rVV10 without spin, then relaxed each glass's atoms and volume at 0 K. Springs kept the hot anions from pairing. So fast a quench leaves more disorder than a real glass has, and the composition may really crystallise or unmix.", "cell": "Number 6 of 6. One cell's values scatter about the glass's.", "atoms_in_the_cell": {"Al": 2, "Ca": 7, "O": 67, "P": 6, "Si": 21}, "structure": {"method": "A learned potential's quench, last relaxed in r²SCAN+rVV10 by our DFT code.", "cubic_cell_side_angstrom": 11.172, "positions_angstrom": {"Al": [[5.72, 7.28, 5.43], [4.58, 6.9, 9.42]], "Ca": [[7.6, 2.95, 9.38], [0.34, 9.88, 0.01], [0.53, 6.98, 8.05], [8.61, 8.27, 2.97], [4.17, 4.54, 4.66], [10.99, 4.08, 9.81], [6.98, 1.6, 6.41]], "O": [[0.76, 1.55, 7.19], [9.19, 11.01, 10.42], [5.66, 5.63, 8.89], [6.0, 5.69, 6.16], [4.72, 10.47, 5.13], [1.62, 7.32, 6.27], [5.74, 10.2, 8.76], [6.72, 3.74, 0.71], [9.86, 2.65, 8.53], [2.15, 5.18, 1.41], [5.93, 10.26, 3.0], [3.91, 4.85, 7.22], [11.12, 4.66, 2.92], [3.59, 8.07, 8.47], [2.61, 6.07, 4.3], [0.5, 0.68, 0.95], [2.5, 0.72, 5.4], [9.54, 1.51, 3.52], [4.4, 0.71, 7.29], [6.29, 3.43, 7.51], [3.88, 3.8, 11.08], [6.75, 10.43, 6.48], [6.17, 8.14, 7.28], [1.52, 9.24, 1.76], [9.49, 1.7, 6.12], [10.01, 6.49, 9.62], [1.31, 9.04, 8.96], [0.71, 7.08, 2.61], [9.2, 6.42, 3.8], [1.94, 8.56, 4.17], [6.39, 7.79, 1.66], [8.61, 4.29, 2.35], [2.52, 1.47, 10.91], [0.5, 2.28, 4.69], [7.65, 0.92, 8.47], [3.29, 10.5, 9.29], [2.88, 2.95, 8.78], [4.6, 5.88, 1.46], [4.83, 9.81, 0.71], [4.22, 2.43, 3.88], [9.49, 3.88, 4.75], [2.38, 3.28, 6.19], [3.26, 6.23, 10.37], [4.8, 1.5, 9.75], [0.78, 3.13, 0.35], [4.11, 8.35, 2.67], [4.84, 1.86, 1.39], [7.32, 9.63, 0.08], [3.97, 7.78, 5.52], [8.44, 6.12, 0.47], [1.28, 4.89, 8.13], [7.11, 1.95, 2.69], [7.14, 1.21, 0.2], [2.27, 2.15, 2.1], [5.53, 6.38, 3.82], [3.52, 11.15, 2.65], [9.04, 3.75, 10.85], [6.76, 8.58, 4.7], [10.73, 9.12, 3.39], [5.68, 7.87, 10.28], [10.96, 5.81, 0.55], [8.53, 10.94, 1.94], [10.09, 11.16, 8.03], [8.06, 9.49, 8.4], [2.74, 9.87, 6.98], [7.52, 0.12, 4.47], [9.92, 8.14, 0.44]], "P": [[2.71, 9.29, 8.44], [9.81, 6.72, 11.1], [2.55, 7.35, 5.09], [6.66, 9.48, 7.68], [0.89, 8.59, 2.96], [1.4, 1.86, 0.82]], "Si": [[8.23, 4.47, 0.82], [1.56, 1.95, 5.84], [6.01, 8.74, 0.34], [3.6, 11.0, 6.13], [3.54, 2.51, 10.18], [5.56, 4.88, 7.48], [5.12, 7.07, 2.45], [6.39, 2.24, 1.27], [8.16, 0.81, 3.14], [3.46, 5.29, 0.46], [4.61, 0.2, 8.82], [10.35, 1.53, 7.53], [9.59, 4.94, 3.5], [4.49, 9.91, 2.3], [6.28, 10.13, 4.65], [0.72, 5.64, 1.92], [10.08, 2.38, 4.74], [8.71, 10.96, 8.83], [2.55, 4.07, 7.64], [3.75, 1.6, 2.62], [8.02, 11.02, 0.4]]}}, "density": {"method": "The volume that VASP's r²SCAN+rVV10 gave after the learned potential's quench.", "known_error": "It was 4% from the measured density (root mean square) in 45 oxide glasses and dense films.", "g_per_cm3": 2.6}, "thermal_conductivity": {"method": "Calculated by the harmonic theory of Allen and Feldman, in r²SCAN+rVV10 without spin, by our plane-wave PAW DFT code. That relaxed the cell's atoms again at its volume, to 0.003 eV/Å, and found its force constants by perturbation theory, at 500 eV and Γ. They were interpolated to 4×4×4 wavevectors, with the long-ranged forces of the Born charges. A mode's diffusivity sums its couplings to the others by the heat flux, and we gave that sum's delta function a Gaussian's standard deviation of 1.4 meV, which is four spacings of the lower half of the modes. The modes have Bose–Einstein statistics, and the structure is frozen at every temperature. Anharmonicity, the long free paths of sound waves, any electrons' heat and a film's interfaces are left out.", "known_error": "It usually reads low, and it failed its check on films. For about 55 bulk oxide glasses at room temperature, it gave a median 0.8 of the measured value, and 0.65 to 1.1 for eight in ten. About a quarter of those were measured as diffusivities, which we multiplied by our own heat capacities. For 19 oxide and nitride films the median was 0.8 too, but that range was 0.5 to 1.6, and it predicted the changes between one laboratory's films no better than assuming none. In–Zn and In–Ga–Zn oxides read 0.45 to 0.75, and no oxide of Hf or Zr could be checked. Other temperatures are nearly unchecked, and the cold values can be much lower still, as Si₃N₄'s was at 100 K.", "at_300_k_w_per_m_k": 0.712, "along_x_y_and_z_at_300_k_w_per_m_k": [0.614, 0.746, 0.776], "by_temperature_w_per_m_k": {"100 K": 0.361, "150 K": 0.497, "200 K": 0.591, "250 K": 0.66, "300 K": 0.712, "400 K": 0.786, "500 K": 0.834, "600 K": 0.866}}, "dielectric_response": {"method": "Perturbation theory in r²SCAN+rVV10 by our DFT code, on a shifted 2×2×2 mesh, with the ions' part from the harmonic modes at Γ. One soft mode can dominate that part in a cell.", "known_error": "These weren't themselves checked against measurements. In 356 oxide cells both constants were a median 2% above those of a method in VASP, whose static constant erred by about 25% against measured oxides. That one was 1.6 to 1.8 times too high for five of nine films with much La or Zr, and only 0.4 to 0.6 of the four highest measured constants, those of Nb₂O₅, SrTa₂O₆, LaLuO₃ and a bismuth borate.", "electronic_dielectric_constant": 2.41, "static_dielectric_constant": 5.88, "mean_born_charges_e": {"Al": 2.86, "Ca": 2.39, "O": -1.64, "P": 3.45, "Si": 3.19}}, "run_times": ["r²SCAN+rVV10 relaxation, perturbation theory with a field and Allen–Feldman sums in our DFT code (103 atoms): 440 s on 16 vCPUs (AMD EPYC)."]}